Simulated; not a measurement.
{"property": "core-level binding energies and their shifts (XPS)", "surface": "θ-TaN(0001), with a full layer of NH in the places of the next N", "species": "What this step leaves on the surface.", "step": "First ligand exchange, on θ-TaN(0001), with a full layer of NH in the places of the next N: Hf(NMe₂)₄ binds at N–H and loses NMe₂ as HNMe₂", "equation": "N–H* + Hf(NMe₂)₄ → N–Hf(NMe₂)₃* + HNMe₂", "notation": "A star marks what is bound to the surface. NMe₂ is dimethylamido.", "molecules": ["Hf(NMe₂)₄, tetrakis(dimethylamido)hafnium (TDMAH)", "HNMe₂, dimethylamine"], "structure_from": "r²SCAN+rVV10 in our DFT code relaxed it, after a search with a learned potential. Nothing here shows that the step occurs, and the product may have lower forms.", "series": ["Core levels after a step on several surfaces: Hf(NMe₂)₄ binds at X–H and loses NMe₂ as HNMe₂, changing the surface", "Core levels after a step on θ-TaN(0001), with a full layer of NH in the places of the next N: M(NMe₂)₄ binds at N–H and loses NMe₂ as HNMe₂, changing the central atom M", "Core levels after a step on θ-TaN(0001), with a full layer of NH in the places of the next N: HfL₄ binds at N–H and loses L as HL, changing the ligand L"], "slab": "The slab was cut from the bulk crystal, with 7 atomic layers, and Ta outermost on both sides. The lowest 3 are held at the bulk's places. Here its cell has 48 Ta, 51 N, 29 H, Hf and 6 C in all, on 0.89 nm², which makes 1.12 of the added species per nm². θ-TaN has the structure of WC, and isn't the usual hexagonal phase, ε. Barrier films are mostly cubic or amorphous. The full, ordered layer is an idealised ending.", "definition": "A binding energy is the energy that takes one electron out of that atom's core shell, with the other electrons relaxed and the nuclei held, as in the main line of an X-ray photoelectron spectrum (XPS). It counts from the Fermi level. For a shift from a gas, the clean face's work function is added. A shift is this line less the other, so that a positive one is a higher binding energy. Its initial-state part is the change in the depth of the shell's Kohn–Sham level without a hole, and its final-state part is the rest, which is negative where the hole is better screened. Satellites, multiplets and vibrations are left out.", "method": "Plane-wave PAW DFT in VASP 6.6.1, in r²SCAN, RPBE and PBEsol, all on that one structure, with a cutoff of 450 eV, real-space projectors, Gaussian smearing of 0.15 eV, a shifted 3×3 mesh, and the Coulomb kernel cut off across the vacuum. The PAW files are Ta_pv, N_GW, H, Hf_sv_GW and C. Each energy is the difference of two self-consistent total energies, with and without the hole (ΔSCF). The hole is spherical and has no spin, and the rest of the core is frozen. The runs have no spin. The electron goes to the Fermi level. Our own classical correction, for a charge and its mirror image with the calculated dipole, takes out the repulsion of the hole's periodic images. Charges are Bader's, from critic2, and count the hole's own. They're only a rough guide to a shift, since a hole makes its atom's basin swell, and the border between two atoms of one element moves easily. So a species' gain of Bader electrons overstates what the hole draws from the slab, most of all where its atom is bonded to the surface. A bond here is a distance within about 0.4 Å of the sum of two covalent radii.", "scale": "The calculation gives only differences, so each functional is made to match one measured line of each element, which no shift depends on: Hf 4f7/2 at 14.2 eV from the Fermi level in hafnium (as given by the X-Ray Data Booklet); N 1s at 405.52 eV in NH3 gas (as given by Jana and Herbert, 2023); C 1s at 290.84 eV in CH4 gas (as given by Wang and Chong, 2025); Ta 4f7/2 at 21.6 eV from the Fermi level in tantalum (as given by the X-Ray Data Booklet).", "known_errors": "Our lab check was on faces of metals, clean and with atoms or small molecules. r²SCAN missed 19 measured shifts of the substrate's own top atoms by 0.07 eV on average, or 20% of their mean size (RPBE by 0.06 eV and PBEsol by 0.06 eV), and by 0.1 at most, and had the right sign in 15 of the 15 of 0.2 eV or more. It missed 34 binding energies by 0.20 eV on average, or 0.05% (RPBE by 0.26 eV and PBEsol by 0.27 eV), and by 0.7 at most. In a change of those from one species or surface to another it missed by 0.29 eV, or 23% of the changes' mean size. That met our own marks. It had no case like this one, with such a species on this sort of substrate, so these values' errors may be larger. A transition metal's own line in a compound is less sure: r²SCAN missed 6 measured shifts of Ti, Cr, Fe and Co between gases by 0.45 eV on average, or 18% (HSE06 by 0.30 eV). The scale of Hf and Ta is set in a metallic crystal, and carries over to other materials less well. On such scales r²SCAN's binding energies of gases were off from measurements by -0.1 to +0.1 eV for Sn, -1.2 to -0.3 eV for Ti, -1.1 to -0.3 eV for Cr, +0.3 to +0.4 eV for Fe and +0.2 to +0.9 eV for Co (at most 0.3%), and no other element was tested. A distance between such a line and another element's has that error too, and shifts between like compounds should be surer. On the molecules by which we chose the PAW files, r²SCAN's shifts differed on average from those of all-electron PySCF, whose whole core relaxes, by 0.04 eV for Hf (2%; 3 molecules; 0.25 eV in the final-state part alone), 0.04 eV for N (1%; 8 molecules; 0.02 eV in the final-state part alone), 0.05 eV for C (1%; 10 molecules; 0.03 eV in the final-state part alone) and 0.19 eV for Ta (6%; 3 molecules; 0.07 eV in the final-state part alone). In tests on Al, Cu or Ru, a line moved by 0.02 eV on average and 0.07 at most with the holes twice as far apart, at the same coverage (6 holes, in PBEsol); by 0.01 eV on average and 0.02 at most with a finer k-mesh (6 holes, in PBEsol); by 0.04 eV on average and 0.14 at most with a cutoff of 600 eV and exact projectors (6 holes, in r²SCAN). At the top of a tall species the holes' distance moved one by 0.11 eV. No thicker slab of a metal was tested. No shift of a surface species from a free molecule was checked against measurements, and such a one also has the error of the face's vacuum level. The lines are for this coverage, and include the field of the species in the other cells. In three PBEsol tests outside metals, a quarter of the coverage moved a line by 0.14 to 0.37 eV, or 14 to 27% of the species' change to the vacuum level. A line also depends on its structure: bonds 0.02 Å shorter moved one molecule's Hf 4f by 0.22 eV.", "doubts_on_the_structure": ["The program warned of the electronic state or energy of the lowest product (unconfirmed state)."], "substrate": {"about": "Its own lines are of a hole in a supercell of 128 atoms of the bulk crystal, at the slab's calculated lattice. The scales' crystals have lattices of their own, so even a pure metal's line can differ a little from the one that sets its scale.", "doubt": "The levels in the clean slab's middle lie 0.4 eV higher than the bulk's, from the Fermi level in r²SCAN. So the slab is probably too thin, and its lines and shifts may be off by as much.", "binding_energy_eV": {"Ta 4f7/2": {"r²SCAN": 23.52, "RPBE": 23.37, "PBEsol": 23.3}, "N 1s": {"r²SCAN": 397.9, "RPBE": 398.02, "PBEsol": 398.23}}, "clean_face's_work_function_eV": {"r²SCAN": 2.96, "RPBE": 2.75, "PBEsol": 2.86}, "work_function_with_the_species_in_r²SCAN_eV": 3.95}, "lines": [{"line": "Hf 4f7/2", "atom": "Hf1", "which_is": "Hf in C6H18HfN3, bonded to 3 N, and to 3 N of the surface", "atoms_like_it_with_itself": 1, "bond_lengths_ang": {"N": [2.1, 2.11, 2.13], "surface N": [2.16, 2.4, 2.46]}, "height_over_the_clean_face's_outermost_heavy_atom_ang": 1.7, "binding_energy_eV": {"r²SCAN": 15.07, "RPBE": 14.98, "PBEsol": 14.84}, "shifts": [{"from": "free Hf(NMe2)4's Hf bonded to 4 N", "eV": {"r²SCAN": -2.17, "RPBE": -2.29, "PBEsol": -2.22}, "initial-state_part_in_r²SCAN_eV": -0.31, "final-state_part_in_r²SCAN_eV": -1.86}], "in_r²SCAN": {"bader_charge_without_and_with_the_hole_e": [2.42, 2.39], "species'_gain_of_bader_electrons_with_the_hole": 0.72, "correction_for_the_hole's_images_already_included_eV": -0.04}}, {"line": "N 1s", "atom": "N2", "which_is": "N in C6H18HfN3, bonded to 2 C and Hf", "atoms_like_it_with_itself": 3, "bond_lengths_ang": {"C": [1.44, 1.45], "Hf": [2.1]}, "hydrogen_bonds": ["accepted from N, 2.17 Å from the H"], "height_over_the_clean_face's_outermost_heavy_atom_ang": 2.7, "binding_energy_eV": {"r²SCAN": 397.43, "RPBE": 397.54, "PBEsol": 397.73}, "shifts": [{"from": "the substrate's own line", "eV": {"r²SCAN": -0.47, "RPBE": -0.48, "PBEsol": -0.5}, "initial-state_part_in_r²SCAN_eV": -1.72, "final-state_part_in_r²SCAN_eV": 1.25}, {"from": "free Hf(NMe2)4's N bonded to 2 C and Hf", "eV": {"r²SCAN": -2.57, "RPBE": -2.62, "PBEsol": -2.54}, "initial-state_part_in_r²SCAN_eV": -1.04, "final-state_part_in_r²SCAN_eV": -1.53}], "in_r²SCAN": {"bader_charge_without_and_with_the_hole_e": [-1.29, -1.19], "species'_gain_of_bader_electrons_with_the_hole": 0.41, "range_of_the_like_atoms'_initial-state_shifts_from_this_one_eV": [-0.14, 0.0], "correction_for_the_hole's_images_already_included_eV": -0.13}}, {"line": "C 1s", "atom": "C3", "which_is": "C in C6H18HfN3, bonded to 3 H and N", "atoms_like_it_with_itself": 6, "bond_lengths_ang": {"H": [1.09, 1.1, 1.11], "N": [1.45]}, "height_over_the_clean_face's_outermost_heavy_atom_ang": 3.5, "doubt": "With a hole in every cell the work function is under 2 eV, so the species probably draws too many electrons. In one such test, putting the holes twice as far apart cut those by 30%, and the line by 0.11 eV.", "binding_energy_eV": {"r²SCAN": 285.52, "RPBE": 285.62, "PBEsol": 285.62}, "shifts": [{"from": "free Hf(NMe2)4's C bonded to 3 H and N (the mean of 8 such atoms, at 290.92 eV in r²SCAN, which lie from 290.85 to 290.98)", "eV": {"r²SCAN": -2.44, "RPBE": -2.47, "PBEsol": -2.41}, "initial-state_part_in_r²SCAN_eV": -1.05, "final-state_part_in_r²SCAN_eV": -1.39}], "in_r²SCAN": {"bader_charge_without_and_with_the_hole_e": [0.38, -0.76], "species'_gain_of_bader_electrons_with_the_hole": 0.38, "range_of_the_like_atoms'_initial-state_shifts_from_this_one_eV": [-0.23, 0.24], "correction_for_the_hole's_images_already_included_eV": -0.2}}, {"line": "N 1s", "atom": "N4", "which_is": "surface N bonded to H and 3 Ta, and to Hf of the species", "atoms_like_it_with_itself": 2, "bond_lengths_ang": {"H": [1.02], "Ta": [2.12, 2.13, 2.17], "species Hf": [2.46]}, "height_over_the_clean_face's_outermost_heavy_atom_ang": 0.1, "binding_energy_eV": {"r²SCAN": 396.77, "RPBE": 396.93, "PBEsol": 397.1}, "shifts": [{"from": "the substrate's own line", "eV": {"r²SCAN": -1.13, "RPBE": -1.09, "PBEsol": -1.12}, "initial-state_part_in_r²SCAN_eV": -1.38, "final-state_part_in_r²SCAN_eV": 0.25}], "in_r²SCAN": {"bader_charge_without_and_with_the_hole_e": [-1.53, -1.36], "range_of_the_like_atoms'_initial-state_shifts_from_this_one_eV": [0.0, 0.08], "correction_for_the_hole's_images_already_included_eV": 0.0}}, {"line": "N 1s", "atom": "N5", "which_is": "surface N bonded to 3 Ta, and to Hf of the species", "atoms_like_it_with_itself": 1, "bond_lengths_ang": {"Ta": [2.04, 2.09, 2.09], "species Hf": [2.16]}, "height_over_the_clean_face's_outermost_heavy_atom_ang": 0.0, "binding_energy_eV": {"r²SCAN": 395.48, "RPBE": 395.66, "PBEsol": 395.89}, "shifts": [{"from": "the substrate's own line", "eV": {"r²SCAN": -2.43, "RPBE": -2.37, "PBEsol": -2.33}, "initial-state_part_in_r²SCAN_eV": -2.04, "final-state_part_in_r²SCAN_eV": -0.39}], "in_r²SCAN": {"bader_charge_without_and_with_the_hole_e": [-1.52, -1.32], "correction_for_the_hole's_images_already_included_eV": 0.0}}], "agreement_of_the_functionals": {"shifts_whose_sign_they_agree_on": 6, "shifts_whose_sign_they_disagree_on": 0, "their_mean_span": "0.07 eV, or 4% of the shifts' mean size"}, "clean_face's_top_atoms'_binding_energies_in_r²SCAN_eV": ["N bonded to H and 3 Ta, 0.0 Å deep: 396.30", "N bonded to 6 Ta, 2.7 Å deep: 397.08"], "structure": {"about": "In Å, with z along the outward normal. The atoms with lines are numbered, and the rest of the species and the slab's nearest atoms follow.", "cell_ang": [[10.15, 0.0, 0.0], [-5.075, 8.79, 0.0], [0.0, 0.0, 25.0]], "atoms": ["Hf1 0.00 0.00 0.00", "N2 -1.81 0.18 1.05", "C3 -2.44 -0.88 1.81", "N4 1.85 -0.27 -1.59", "N5 -0.67 1.20 -1.67", "C 0.73 2.69 1.49", "N 1.22 1.43 0.96", "C 2.57 1.20 1.43", "H 1.39 3.54 1.22", "H -0.26 2.91 1.11", "H 0.68 2.68 2.60", "H 2.94 0.21 1.13", "H 2.64 1.24 2.53", "H 3.28 1.96 1.05", "C -2.54 1.41 1.25", "H -1.90 -1.82 1.70", "H -3.48 -1.04 1.47", "H -2.49 -0.64 2.88", "H -2.09 2.23 0.68", "H -3.60 1.32 0.94", "H -2.55 1.71 2.31", "C 0.53 -3.06 1.18", "N 0.57 -1.62 1.25", "C 0.78 -1.25 2.64", "H 0.30 -3.40 0.18", "H 1.48 -3.53 1.50", "H -0.24 -3.48 1.86", "H 1.76 -1.59 3.01", "H 0.72 -0.17 2.78", "H 0.02 -1.71 3.29", "H 2.37 -0.32 -0.71", "H -3.28 2.70 -0.68", "H 1.98 -3.23 -0.67", "H -0.70 -4.80 -0.68", "H -1.00 -2.16 -0.72", "H 1.79 2.47 -0.69", "Ta -1.49 2.62 -2.87", "Ta -1.50 -0.26 -2.90", "Ta 1.02 1.18 -2.91", "Ta 1.03 -1.74 -2.88", "Ta 3.57 -0.27 -2.92", "H -3.06 -0.23 -0.68", "H 4.44 1.23 -0.67", "H -0.66 4.17 -0.66", "N -0.67 -1.69 -1.56", "N 1.90 -3.22 -1.68", "N -0.66 -4.68 -1.68", "N -3.23 2.69 -1.69", "N -0.66 1.20 -4.38", "N 1.87 -0.27 -4.37", "H -3.27 -3.21 -0.66", "N 1.89 2.66 -1.69", "N -3.22 -0.27 -1.68", "N -0.67 4.16 -1.68"]}, "run_times": ["the ground state of a slab in VASP, in PBEsol and then RPBE and then r²SCAN (135 atoms): 4,239 s on 16 vCPUs (Intel Xeon).", "a core hole of a slab in VASP, in PBEsol and then RPBE and then r²SCAN, 5 runs (135 atoms): 3,078 to 4,827 s each on 16 vCPUs (AMD EPYC, Intel Xeon)."]}